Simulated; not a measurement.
{"formula": "La(CO3)F", "space_group": "P-62m", "property": "piezoelectric response", "method": {"name": "r²SCAN, from the Berry phases and stresses of strained cells, the Born charges and the vibrations at Γ, at 0 K", "program": "dft", "known_error": "In our tests of r²SCAN on three crystals like wurtzite, d₃₃ was 2 to 20% from the measured one, and a soft crystal's coefficients, or those whose electrons' and atoms' parts largely cancel, can be much further off."}, "notes": ["The coefficients are the independent ones of one domain, in Voigt's notation, with x along a and y in the plane of a and b. e is for a held strain, and d for a free crystal.", "The remaining notes are on the crystal's structure and ground state.", "The gap in r²SCAN is typically 20 to 30% too narrow, by our tests."], "values": {"largest_longitudinal_e_C_per_m2": 0.8, "largest_longitudinal_d_pC_per_N": 11.7, "largest_shear_d_pC_per_N": 23.3, "size_of_hydrostatic_d_pC_per_N": 0.0, "largest_longitudinal_g_mV_m_per_N": 89.4, "largest_thickness_coupling_k2_percent": 3.4, "largest_shear_thickness_coupling_k2_percent": 14.3, "largest_clamped_film_e31f_C_per_m2": 1.27, "largest_harvesting_figure_GPa": 13.9, "e_C_per_m2": {"e11": -0.8}, "d_pC_per_N": {"d11": -11.7}, "elastic_constants_GPa": {"C11": 164, "C12": 95.2, "C13": 59.9, "C33": 274, "C44": 37.4}}, "structure": {"cell": {"a": 7.255, "c": 4.922}, "sites": [["La", "3f", 0.3272, 0, 0], ["C", "3g", 0.6014, 0, 0.5], ["O", "3g", 0.423, 0, 0.5], ["O", "6i", 0.6851, 0, 0.2714], ["F", "1a", 0, 0, 0], ["F", "2c", "1/3", "2/3", 0]], "relaxed_in": "r²SCAN", "starting_structure": "a calculated one from the Materials Project"}, "ground_state": {"method": "r²SCAN", "program": "dft", "energy_above_hull_meV_per_atom": 0, "magnetic_order": "none"}, "notes_on_the_results": {"notes": ["The longitudinal e is largest in size along a, at −0.80 C/m². Of that, +0.09 comes from the electrons with the atoms held, and −0.89 from the atoms' shifts, to which the vibration at 145 cm⁻¹ (56% O, 29% La and 13% C, by kinetic energy) gives −0.73.", "A plate's most nearly longitudinal thickness vibration has a coupling k² of up to 3.4%, with the plate's normal along a. Along it, the static permittivity with the cell held is 12.6, and the stiffness against stretching is 164 GPa. A shear thickness vibration's k² is up to 14.3%, with the normal along the lattice's [1 −1 0].", "In a film that its substrate holds in the plane, the transverse coefficient e₃₁,f, which is the charge on its faces for a stretch in the plane, is up to 1.27 C/m² in size, with the film's normal along a. The harvesting figure e₃₁,f²/ε is up to 13.9 GPa, with the normal along a, where the film's relative permittivity is 13.1.", "In size, the largest longitudinal d is 11.7 pC/N, along a. The largest voltage coefficient g of a plate with electrodes on its faces, which is d over the free crystal's permittivity, both along its normal, is 89.4 mV m/N, along a. The largest shear coefficient of any cut is 23.3 pC/N in size, with the field along the lattice's [1 −1 0], and the shear in a plane that contains the field. The crystal isn't polar, so an equal pressure on all sides gives no polarisation."]}, "run_times": {"this_property": ["r²SCAN DFPT Γ-point phonons, permittivity and Born charges with their ground state (18 atoms, 80 k-points): 4.8 min on 16 vCPUs (AMD EPYC).", "r²SCAN single point with Berry-phase polarisation, 5 runs (18 atoms, 80 k-points): 15 to 59 s each on 4 vCPUs (AMD EPYC), summing to 2.5 min.", "Together these used 87 vCPU-minutes."]}}